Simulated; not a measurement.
{"formula": "Ni8Ga2Sb", "space_group": "C2/m", "property": "Bader charges", "method": {"name": "r²SCAN, with Bader's analysis of the density", "program": "our DFT code", "known_error": "In our tests on over 100 crystals, our DFT code's and VASP's mean charges of an element differed by 0.01 e in the median, and by about 0.3 e at most, in perchlorates, where our DFT code's match a calculation with all the electrons."}, "notes": ["Sites are numbered by element in the order of the structure's list, and are given only where an element's atoms differ by 0.05 e or more.", "A Bader charge is not an oxidation state: in a salt it's usually smaller, and in an alloy it also counts how the atoms share the space.", "Our own script averages the atoms' charges, and gives any maximum of the density on a bond between two like atoms of a non-metal or metalloid to those atoms.", "Electrons between the atoms, as in an electride, count as an atom's unless the density has a maximum there.", "The values leave out spin–orbit coupling."], "values": {"mean_charges_e": {"Ni": -0.13, "Ga": 0.38, "Sb": 0.29}, "charges_of_unlike_sites_e": {"Ni1": -0.12, "Ni2": -0.15, "Ni3": -0.17, "Ni4": -0.1}, "mean_basin_volumes_Å3": {"Ni": 11.3, "Ga": 11.4, "Sb": 16.2}}, "structure": {"cell": {"a": 12.848, "b": 3.679, "c": 5.705, "beta": 106.53}, "sites": [["Ni", "4i", 0.0934, 0, 0.4671], ["Ni", "4i", 0.1817, 0, 0.9175], ["Ni", "4i", 0.3525, 0, 0.7948], ["Ni", "4i", 0.4587, 0, 0.2804], ["Ga", "4i", 0.2813, 0, 0.3451], ["Sb", "2a", 0, 0, 0]], "relaxed_in": "r²SCAN", "starting_structure": "a calculated one from the Alexandria database"}, "ground_state": {"method": "r²SCAN", "program": "our DFT code", "energy_above_hull_meV_per_atom": 70, "magnetic_order": "none"}, "run_times": {"this_property": ["Our DFT code, r²SCAN single point with Bader charges (11 atoms, 800 k-points): 18 s on 16 vCPUs (AMD EPYC)."]}}